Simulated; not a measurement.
{"series": "Core levels after adsorption of substituted benzenes on bare cubic TaN(100), distorted", "what_changes": "the substituent", "about": "These values are gathered from the members' own records, and the series may have further members that aren't given here. A pair of members is compared in the methods that have both. The methods disagree on it if two put it in opposite orders, each by more than any stated margin, and it's otherwise too close to tell if one is within that margin. Signs are counted likewise. A percentage is null where the mean size is within the margin. Agreement between methods doesn't show that they're right.", "quantities": [{"quantity": "C 1s binding energy from the Fermi level, in eV", "methods_and_checks": ["Plane-wave PAW DFT in VASP 6.6.1, as the difference of total energies with and without a core hole, corrected on a surface for the hole's periodic images. Each functional takes the same structure, which r²SCAN+rVV10 in our DFT code relaxed, mostly from a learned potential's proposal. Each element's binding energies are tied to one measured line, so the functionals' agreement on their size shows little, and it's their changes between members that test them. The runs have a frozen core, and on our test molecules r²SCAN's 2p shifts of Al, Si, P and S were on average 6 to 7% larger than all-electron PySCF's, by up to 0.6 eV, and some metals' were off by as large a share or more. A small shift whose initial- and final-state parts nearly cancel can be off by a larger one. A member with unlike atoms of an element gives the sort that its note names. Unless the quantity names an element, that atom can be of another element from one member to the next, as the one that binds comes first. Outside metals each face has its own zero, its vacuum level, so a change of binding energy between faces includes that of their potentials, and spectra wouldn't show it as it stands. Members can differ in their site and coverage, and their own records have the known errors."], "members": [{"member": "C6H6", "note": "1s of C in C6H6, bonded to H and 2 C, and to Ta of the surface; the mean of 2 at 284.19 and 4 at 284.62 in r²SCAN; its own record has a doubt; its sort is unchecked against measurements. Here the slab is probably too thin or too distorted, so Ta's lines may be off by 0.8 eV, which can be most of a shift, and others are less sure.", "r²SCAN": 284.47, "RPBE": 284.42, "PBEsol": 284.49}, {"member": "aniline", "note": "1s of C in aniline, bonded to H and 2 C, and to Ta of the surface; the mean of 4 at 284.40 and 1 at 284.61 in r²SCAN; its own record has a doubt; its sort is unchecked against measurements. Here the slab is probably too thin or too distorted, so Ta's lines may be off by 0.8 eV, which can be most of a shift, and others are less sure.", "r²SCAN": 284.44, "RPBE": 284.41, "PBEsol": 284.48}], "agreement": {"margin": 0.1, "all methods": {"on_each_member's_sign": {"agree": 2, "disagree": 0}, "on_each_pair's_order": {"agree": 0, "disagree": 0, "too_close_to_tell": 1}}, "RPBE against r²SCAN": {"on_each_member's_sign": {"agree": 2, "disagree": 0}, "on_each_pair's_order": {"agree": 0, "disagree": 0, "too_close_to_tell": 1}, "mean_difference": -0.04, "mean_absolute_difference_as_percent_of_the_mean_size": 0.0, "mean_absolute_difference_in_changes_between_members_as_percent_of_their_mean_size": null}, "PBEsol against r²SCAN": {"on_each_member's_sign": {"agree": 2, "disagree": 0}, "on_each_pair's_order": {"agree": 0, "disagree": 0, "too_close_to_tell": 1}, "mean_difference": 0.03, "mean_absolute_difference_as_percent_of_the_mean_size": 0.0, "mean_absolute_difference_in_changes_between_members_as_percent_of_their_mean_size": null}}}, {"quantity": "shift of the named atom's line from the free molecule's, in eV", "methods_and_checks": ["Plane-wave PAW DFT in VASP 6.6.1, as the difference of total energies with and without a core hole, corrected on a surface for the hole's periodic images. Each functional takes the same structure, which r²SCAN+rVV10 in our DFT code relaxed, mostly from a learned potential's proposal. Each element's binding energies are tied to one measured line, so the functionals' agreement on their size shows little, and it's their changes between members that test them. The runs have a frozen core, and on our test molecules r²SCAN's 2p shifts of Al, Si, P and S were on average 6 to 7% larger than all-electron PySCF's, by up to 0.6 eV, and some metals' were off by as large a share or more. A small shift whose initial- and final-state parts nearly cancel can be off by a larger one. A member with unlike atoms of an element gives the sort that its note names. Unless the quantity names an element, that atom can be of another element from one member to the next, as the one that binds comes first. Outside metals each face has its own zero, its vacuum level, so a change of binding energy between faces includes that of their potentials, and spectra wouldn't show it as it stands. Members can differ in their site and coverage, and their own records have the known errors."], "members": [{"member": "C6H6", "note": "1s of C in C6H6, bonded to H and 2 C, and to Ta of the surface; the mean of 2 at -2.85 and 4 at -2.42 in r²SCAN; counted from free C6H6's C bonded to H and 2 C; its own record has a doubt; its sort is unchecked against measurements. Here the slab is probably too thin or too distorted, so Ta's lines may be off by 0.8 eV, which can be most of a shift, and others are less sure.", "r²SCAN": -2.56, "RPBE": -2.63, "PBEsol": -2.43}, {"member": "aniline", "note": "1s of C in aniline, bonded to H and 2 C, and to Ta of the surface; the mean of 4 at -2.19 and 1 at -1.81 in r²SCAN; counted from free aniline's C bonded to H and 2 C (the one at 289.86 eV in r²SCAN, 1.39 and 1.40 Å from its heavy neighbours) and free aniline's C bonded to H and 2 C (the one at 289.69 eV in r²SCAN, 1.39 and 1.39 Å from its heavy neighbours); its own record has a doubt; its sort is unchecked against measurements. Here the slab is probably too thin or too distorted, so Ta's lines may be off by 0.8 eV, which can be most of a shift, and others are less sure. Of its like atoms that share a line, only the one with the hole gives the shift. They differ in the gas, so a step to another member can include a change of atom.", "r²SCAN": -2.11, "RPBE": -2.15, "PBEsol": -1.95}], "agreement": {"margin": 0.1, "all methods": {"on_each_member's_sign": {"agree": 2, "disagree": 0}, "on_each_pair's_order": {"agree": 1, "disagree": 0}}, "RPBE against r²SCAN": {"on_each_member's_sign": {"agree": 2, "disagree": 0}, "on_each_pair's_order": {"agree": 1, "disagree": 0}, "mean_difference": -0.055, "mean_absolute_difference_as_percent_of_the_mean_size": 2.4, "mean_absolute_difference_in_changes_between_members_as_percent_of_their_mean_size": 6.7}, "PBEsol against r²SCAN": {"on_each_member's_sign": {"agree": 2, "disagree": 0}, "on_each_pair's_order": {"agree": 1, "disagree": 0}, "mean_difference": 0.145, "mean_absolute_difference_as_percent_of_the_mean_size": 6.2, "mean_absolute_difference_in_changes_between_members_as_percent_of_their_mean_size": 6.7}}}, {"quantity": "shift from the substrate's own line, of a surface atom that the species has changed, in eV", "methods_and_checks": ["Plane-wave PAW DFT in VASP 6.6.1, as the difference of total energies with and without a core hole, corrected on a surface for the hole's periodic images. Each functional takes the same structure, which r²SCAN+rVV10 in our DFT code relaxed, mostly from a learned potential's proposal. Each element's binding energies are tied to one measured line, so the functionals' agreement on their size shows little, and it's their changes between members that test them. The runs have a frozen core, and on our test molecules r²SCAN's 2p shifts of Al, Si, P and S were on average 6 to 7% larger than all-electron PySCF's, by up to 0.6 eV, and some metals' were off by as large a share or more. A small shift whose initial- and final-state parts nearly cancel can be off by a larger one. A member with unlike atoms of an element gives the sort that its note names. Unless the quantity names an element, that atom can be of another element from one member to the next, as the one that binds comes first. Outside metals each face has its own zero, its vacuum level, so a change of binding energy between faces includes that of their potentials, and spectra wouldn't show it as it stands. Members can differ in their site and coverage, and their own records have the known errors."], "members": [{"member": "C6H6", "note": "4f7/2 of surface Ta bonded to 5 N, and to C of the species; its own record has a doubt; its sort is unchecked against measurements. Here the slab is probably too thin or too distorted, so Ta's lines may be off by 0.8 eV, which can be most of a shift, and others are less sure.", "r²SCAN": -0.19, "RPBE": -0.25, "PBEsol": -0.27}, {"member": "aniline", "note": "4f7/2 of surface Ta bonded to 5 N, and to C of the species; its own record has a doubt; its sort is unchecked against measurements. Here the slab is probably too thin or too distorted, so Ta's lines may be off by 0.8 eV, which can be most of a shift, and others are less sure.", "r²SCAN": -0.12, "RPBE": -0.19, "PBEsol": -0.21}], "agreement": {"margin": 0.1, "all methods": {"on_each_member's_sign": {"agree": 2, "disagree": 0}, "on_each_pair's_order": {"agree": 0, "disagree": 0, "too_close_to_tell": 1}}, "RPBE against r²SCAN": {"on_each_member's_sign": {"agree": 2, "disagree": 0}, "on_each_pair's_order": {"agree": 0, "disagree": 0, "too_close_to_tell": 1}, "mean_difference": -0.065, "mean_absolute_difference_as_percent_of_the_mean_size": 41.9, "mean_absolute_difference_in_changes_between_members_as_percent_of_their_mean_size": null}, "PBEsol against r²SCAN": {"on_each_member's_sign": {"agree": 2, "disagree": 0}, "on_each_pair's_order": {"agree": 0, "disagree": 0, "too_close_to_tell": 1}, "mean_difference": -0.085, "mean_absolute_difference_as_percent_of_the_mean_size": 54.8, "mean_absolute_difference_in_changes_between_members_as_percent_of_their_mean_size": null}}}]}